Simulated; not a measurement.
{"formula": "CoMnTe", "space_group": "F-43m", "property": "relaxed structure and formation energy", "method": {"name": "r²SCAN", "program": "dft", "known_error": "On magnetic metals in our tests, it missed measured formation enthalpies by 0.08 eV per atom and volumes by 2% on average. Its competing phases and elements may have used any of our builds. Put on one zero, their energies agreed within 0.13 meV per atom in nine of ten, but about one magnetic run in fifty ended in another state."}, "notes": ["A learned potential took the relaxation's first steps, and DFT finished it. No distortion of lower symmetry was looked for, except any that an order of spins or orbitals brings, so the crystal may be unstable against one.", "The values with spin–orbit coupling rest on a further run, with no atom moved and the spins started along c. All the others leave it out.", "The hull is built from a list of measured and predicted phases of these elements, in the same method. Most of those were relaxed by a learned potential and then loosely by DFT, which in a few left the potential's cell as it was.", "In our tests the cohesive energies of 22 transition metals missed by 0.4 eV per atom on average, and a compound carries its elements' errors in proportion.", "The states at the Fermi level are averaged over about 0.1 eV.", "Our list of phases has no other structure of this formula, so none was compared.", "The relaxed crystal is itself among the listed phases, one from the Materials Project.", "r²SCAN can give a metal moments that are too large, or that the real one lacks, and can choose the wrong order.", "r²SCAN's large moments on Mn made several metals' volumes over 5% too large in our tests.", "r²SCAN puts the magnetic metals Cr, Fe and Co too low in energy beside many of their compounds, so this crystal's energy above the hull may be too high."], "values": {"formation_energy_eV_per_atom": -0.147, "energy_above_hull_meV_per_atom": 257, "cohesive_energy_eV_per_atom": 3.56, "band_gap_eV": 0.0, "states_at_fermi_level_per_eV_per_atom": 0.41, "unenhanced_sommerfeld_coefficient_mJ_per_K2_per_mol_of_atoms": 0.98, "density_g_per_cm3": 8.03, "volume_Å3_per_atom": 16.64, "magnetic_order": "ferromagnetic", "kind_of_order_is_decided_in_this_method": true, "net_moment_μB_per_formula_unit": 4.0, "formation_energy_with_spin_orbit_eV_per_atom": -0.138, "band_gap_with_spin_orbit_eV": 0.0, "states_at_fermi_level_with_spin_orbit_per_eV_per_atom": 0.42, "dimensions_of_bonding": 3, "is_polar": false, "nearest_neighbours_Å": {"Co–Mn": 2.53, "Co–Te": 2.53}, "neighbours": {"Co": "4 Mn at 2.53 Å and 4 Te at 2.53 Å [CoTe₄ tetrahedron]", "Mn": "4 Co at 2.53 Å and 6 Te at 2.92 Å", "Te": "4 Co at 2.53 Å and 6 Mn at 2.92 Å"}, "lowest_mixture_of_other_formulas": [{"formula": "MnTe", "space_group": "P4/nmm", "share_of_atoms": 0.667, "formation_energy_eV_per_atom": -0.607, "structure_is_from": "our own calculations"}, {"formula": "Co", "share_of_atoms": 0.333}], "energy_above_that_mixture_meV_per_atom": 257}, "structure": {"cell": {"a": 5.845}, "sites": [["Co", "4a", 0, 0, 0], ["Mn", "4c", 0.25, 0.25, 0.25], ["Te", "4d", 0.75, 0.75, 0.75]], "relaxed_in": "r²SCAN", "before_relaxation": {"source": "a calculated one from the Materials Project", "space_group": "F-43m", "cell": {"a": 5.864}, "sites": [["Co", "4a", 0, 0, 0], ["Mn", "4c", 0.25, 0.25, 0.25], ["Te", "4d", 0.75, 0.75, 0.75]]}}, "notes_on_the_results": {"notes": ["Through its 4 Te, Co shares faces with 4 Mn, and corners with 12 Co (Co–Te–Co 109°) and 12 Mn. Through its 6 Te, Mn shares faces with 4 Co, edges with 12 Mn, and corners with 12 Co and 6 Mn (Mn–Te–Mn 180°).", "The formation energy is relative to ferromagnetic fcc Co (lower in r²SCAN than its usual form), antiferromagnetic δ-Mn (lower in r²SCAN than its usual form) and trigonal Te.", "The MnTe in the mixture lies 49 meV per atom below its usual form, which is in space group P6_3/mmc (COD 1537607)."]}, "run_times": {"relaxation_and_ground_state": ["r²SCAN single point, 13 runs (spin-polarised): from 7 s (3 atoms, 6×6×6 k-mesh) to 27 s (12 atoms, 256 k-points, light settings) on 4 vCPUs (AMD EPYC), summing to 3.3 min.", "r²SCAN single point (12 atoms, 432 k-points, spin-polarised): 16 s on 16 vCPUs (AMD EPYC).", "r²SCAN relaxation (3 atoms, 9×9×9 k-mesh, spin-polarised, 5 steps): 10 s on 4 vCPUs (AMD EPYC).", "r²SCAN relaxation, 4 runs (spin-polarised): from 10 s (3 atoms, 16×16×16 k-mesh, 4 steps) to 14 s (12 atoms, 196 k-points, 5 steps) on 16 vCPUs (AMD EPYC), summing to 48 s.", "r²SCAN single point with band energies, 4 runs (3 atoms, 16×16×16 k-mesh, spin-polarised): from 9 s (bands at 15 k-points) to 23 s (bands at 145 k-points) on 4 vCPUs (AMD EPYC), summing to 66 s.", "r²SCAN single point with density of states (3 atoms, 14×14×14 k-mesh, spin-polarised): 20 s on 4 vCPUs (AMD EPYC).", "r²SCAN+SOC single point with density of states (3 atoms, 14×14×14 k-mesh): 28 s on 16 vCPUs (AMD EPYC).", "Together these used 44 vCPU-minutes."]}}